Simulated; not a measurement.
{"step": "C2H4* → 2 CH2*", "face": "HfN(100)", "about": "Part of a network of reactions for the thermal atomic layer deposition of HfN on itself. The slab was cut from the crystal at rev-vdW-DF2's lattice (a = 4.529 Å), and is 6.9 Å thick, with its lowest 50% of atoms held and Hf and N outermost. In rev-vdW-DF2 it had the lowest surface energy of 6 endings with the film's own formula, of 6 low-index faces that aren't polar, each in its smallest cell. In rev-vdW-DF2's tests of this slab with Cl, CO and an adatom, a finer k-mesh than the energies' moved an energy of adsorption by up to 0.02 eV (1.1%), a wider cell (where the site was the same) by 0.01 eV (0.6%), and more held layers by 0.07 eV (3.0%), where the percentages are of those energies' mean size. Its low work function can bring the program's warning of density in the vacuum, but 7.5 Å more vacuum moved the energies of NH₃, NH₂ and Br by at most 0.001 eV (0.1% of their binding). Vibrations are taken on a rigid slab, so by the reduced mass the stretch of a bond to one of its N, other than H's, can be a quarter or more too low.", "method": "Plane-wave PAW DFT in our DFT code. rev-vdW-DF2 made the structures and vibrations, from starts that learned potentials proposed, and r²SCAN+rVV10, optB88-vdW and RPBE are single points on those structures. optB88-vdW is close kin to rev-vdW-DF2, so their agreement shows little, and RPBE has no dispersion, so it binds large fragments too weakly. A star marks what is adsorbed. Each fragment is alone in its cell on a clean face, where a film that grows is crowded and rough. Energies are electronic, with no zero-point energy unless they say so. The slab is Hf40N40, with its lowest 40 atoms held, in a cell of 1.03 nm² by 22.5 Å, with a dipole correction. Its k-mesh is 2×2 shifted for structures and 3×3 for energies, which are extrapolated from a Gaussian smearing of 0.2 eV. Each energy had a search for lower electronic states. rev-vdW-DF2's also tested for a magnet, and the other methods have spin only where it found one. Wavenumbers are with the slab held still, so by the reduced mass the stretch of a bond to one of its atoms is too low, by up to about half where that atom is much the lighter. Reactants and products are each at their lowest found, and apart, from runs that aren't among those timed here. Free molecules and solids were relaxed in rev-vdW-DF2 too, in cells and meshes of their own, and each method has one cutoff for them and the slab. Atoms count as bonded within 1.22 times the sum of their covalent radii plus 0.1 Å, and hollows of different stacking aren't told apart.", "search": "The learned potential PET-MAD began 18 scans and 40 guesses with the bonds half made, and refined the lowest, which it also tried at 24 other places. Another learned potential climbed from 32 copies of the lowest tops. DFT tried 2 of the lowest paths, and a lower one may exist. Moves between sites and conformers are taken to be faster than the step. One calculator jumped between all these structures, which is the likely cause of any warning on its trajectory's energy.", "known_errors": ["Against 15 barriers of small molecules on Ru, Rh, Ir and NiAl, derived from measurements (three are those of functionals that match molecular beams, one of them RPBE), the mean absolute error was 0.41 eV (46% of the mean size) in rev-vdW-DF2, 0.50 (55%) in r²SCAN+rVV10, 0.35 (39%) in optB88-vdW and 0.16 (18%) in RPBE. On average rev-vdW-DF2 put the 7 from the gas 0.56 eV (77%) too low, the 5 splittings on the surface 0.29 eV (31%) too low and the 3 recombinations 0.28 eV (22%) too high. In rev-vdW-DF2, 29 differences between them of over 0.2 eV (0.87 on average) were 58% off, and 86% had the right sign. So rev-vdW-DF2 missed our pass mark (0.2 eV and 25%, with differences under 50% off and 85% right in sign). RPBE met it. Trends between faces are barely tested. No measured case had a halogen, a precursor or a large ligand, or was on Mo or a silicide.", "A random 162 steps were searched again on PET-MAD alone, about three times as hard and from another seed. In rev-vdW-DF2 its top was over 0.1 eV lower (about 14% of a typical barrier) in 24, and that much higher in 11. Only 10 of the lower ones were converged saddles that lead to the products, and those were at most 0.5 eV lower.", "As a test of the program alone, VASP made r²SCAN+rVV10 single points on the same structures for 1099 steps of smaller fragments without spin. Its barriers differed from our DFT code's by a mean 0.004 eV (0.6% of their mean size), and by at most 0.03."], "outcome": "The top is a saddle that was converged on DFT's forces, with a negative curvature along its mode. DFT relaxations from its two sides gave the structures before and after it. Those could stop at 0.05 eV/Å, so either may be a shelf and no true minimum.", "top_above_the_reactants_eV": {"rev-vdW-DF2": 1.6, "r²SCAN+rVV10": 1.66, "optB88-vdW": 1.57, "RPBE": 1.77, "range": "0.20 eV, 12% of their mean size (0.09 eV without RPBE)"}, "top_above_the_free_molecule_eV": {"rev-vdW-DF2": 0.62, "r²SCAN+rVV10": 0.2, "optB88-vdW": 0.43, "RPBE": 1.24, "range": "1.04 eV, 167% of their mean size (0.42 eV without RPBE)", "signs": "agree"}, "reaction_energy_eV": {"rev-vdW-DF2": 0.79, "r²SCAN+rVV10": 0.55, "optB88-vdW": 0.7, "RPBE": 0.85, "range": "0.30 eV, 42% of their mean size (0.24 eV without RPBE)", "signs": "agree"}, "rates": {"about": "By transition-state theory, at kT/h over the highest in free energy of the top and the two sides, with no tunnelling, diffusion or count of equivalent paths. Where two fragments meet, a constant is per site, and is to be multiplied by both coverages. The adsorbate's atoms vibrate harmonically on a rigid slab, with imaginary modes and those under 50 cm⁻¹ raised to that, which understates the entropy of what is loosely bound.", "°C": [200, 300, 400], "forward": {"rev-vdW-DF2_zero_point_change_to_the_top_eV": -0.1, "rev-vdW-DF2_prefactor_over_the_top_at_300_°C_per_s": "8.1e+12", "log10_rate_constant_per_s": {"rev-vdW-DF2": [-3.2, -0.3, 1.7], "r²SCAN+rVV10": [-3.8, -0.8, 1.3], "optB88-vdW": [-2.9, 0.0, 2.0], "RPBE": [-4.9, -1.8, 0.5], "range": [2.0, 1.8, 1.5], "range_without_RPBE": [0.9, 0.8, 0.7]}}, "backward": {"rev-vdW-DF2_zero_point_change_to_the_top_eV": -0.01, "rev-vdW-DF2_prefactor_over_the_top_at_300_°C_per_s": "1.4e+13", "log10_rate_constant_per_s": {"rev-vdW-DF2": [4.5, 6.1, 7.1], "r²SCAN+rVV10": [1.4, 3.5, 4.9], "optB88-vdW": [3.9, 5.6, 6.7], "RPBE": [3.4, 5.1, 6.3], "range": [3.1, 2.6, 2.2], "range_without_RPBE": [3.1, 2.6, 2.2]}}, "from_the_gas": {"about": "Of an ideal gas that is trapped at every collision, and then either leaves or takes this step, on 15 sites a nm².", "collisions_per_site_and_s_at_10_Pa": [15000.0, 14000.0, 13000.0], "log10_chance_per_collision": {"rev-vdW-DF2": [-9.1, -8.0, -7.2], "r²SCAN+rVV10": [-4.6, -4.3, -4.1], "optB88-vdW": [-7.0, -6.3, -5.8], "RPBE": [-15.6, -13.4, -11.8], "range": [11.0, 9.1, 7.7], "range_without_RPBE": [4.5, 3.7, 3.1]}}}, "in_rev-vdW-DF2": {"apart": {"C2H4*": "C to 1 Hf (×2)", "CH2*": "C to 2 Hf"}, "along_the_path": {"before": {"eV_against_the_top_on_the_structures_mesh": -1.36, "parting_C1–C4_Å": 1.5, "bonded": "C to 2 Hf (×2)"}, "top": {"eV_against_the_top_on_the_structures_mesh": 0.0, "parting_C1–C4_Å": 2.32, "bonded": "C to 2 Hf (×2)"}, "after": {"eV_against_the_top_on_the_structures_mesh": -0.55, "parting_C1–C4_Å": 3.04, "bonded": "C to 2 Hf (×2)"}}, "at_the_top": {"bonds_to_the_slab_Å": {"C1–Hf(s)": [2.35, 2.41], "C4–Hf(s)": [2.35, 2.42]}, "own_bonds_Å": {"C1–H2": 1.1, "C1–H3": 1.11, "C4–H5": 1.1, "C4–H6": 1.11}, "bader_charge_e": -1.41, "bader_charges_e": {"C1": -0.67, "H2": -0.01, "H3": -0.03, "C4": -0.67, "H5": -0.01, "H6": -0.03}, "work_function_eV": {"clean": 2.87, "with_it": 3.29}, "d_band_centre_of_the_bonded_atoms_when_clean_eV": 1.44, "largest_move_of_a_slab_atom_Å": 0.36, "wavenumbers_cm-1": "440i 151 207 212 362 384 446 477 677 699 779 846 1285 1314 2899 2903 2975 3002", "structure_Å": "C1 0.00 0.00 1.96; H2 0.53 0.65 2.67; H3 -0.71 -0.61 2.55; C4 2.08 -1.04 1.97; H5 2.27 -0.23 2.69; H6 2.01 -1.98 2.54; Hf(s) 0.53 -1.53 0.19; Hf(s) -0.53 1.31 0.09; Hf(s) 3.43 -0.68 0.08"}}, "notes": ["No barrier was sought between the gas and its adsorbed state."], "run_times": ["a search for a fragment's poses with the learned potential PET-MAD (86 atoms): 85 s on 16 vCPUs (AMD EPYC).", "a search for a step's saddles with the learned potential PET-MAD (86 atoms): 462 s on 16 vCPUs (AMD EPYC).", "rev-vdW-DF2 search for a saddle and its ends in our DFT code, with the learned potential PET-MAD choosing the steps (86 atoms): 1,101 s on 16 vCPUs (Intel Xeon).", "rev-vdW-DF2 relaxation of a slab in our DFT code (80 atoms): 41 s on 16 vCPUs (AMD EPYC).", "rev-vdW-DF2 single point on a slab in our DFT code, with a search for lower electronic states, 3 runs (80 to 86 atoms): 29 to 457 s each on 16 vCPUs (AMD EPYC).", "r²SCAN+rVV10 single point on a slab in our DFT code, with a search for lower electronic states, 2 runs (80 to 86 atoms): 249 to 399 s each on 16 vCPUs (AMD EPYC, Intel Xeon).", "optB88-vdW single point on a slab in our DFT code, with a search for lower electronic states, 2 runs (80 to 86 atoms): 154 to 164 s each on 16 vCPUs (Intel Xeon).", "RPBE single point on a slab in our DFT code, with a search for lower electronic states, 2 runs (80 to 86 atoms): 51 to 57 s each on 16 vCPUs (AMD EPYC).", "searches for saddles and their ends with a learned potential, and not DFT (86 atoms): 15 s on one shared H100.", "rev-vdW-DF2 force constants of an adsorbate by finite differences in our DFT code (86 atoms): 805 s on 16 vCPUs (AMD EPYC)."]}